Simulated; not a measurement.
{"formula": "Fr2US4", "space_group": "I4/mmm", "property": "relaxed structure and formation energy", "method": {"name": "r²SCAN+rVV10", "program": "dft", "known_error": "On compounds of Pa to Cm in our tests, with or without rVV10, it missed over 50 measured formation enthalpies by 0.07 to 0.08 eV per atom and 147 volumes by 2.2% on average."}, "notes": ["DFT took every step of the relaxation. No distortion of lower symmetry was looked for, except any that an order of spins or orbitals brings, so the crystal may be unstable against one.", "The values with spin–orbit coupling rest on a further run, with no atom moved. All the others leave it out. With Pa to Cm we haven't tested the coupling's effect on the formation energy against measurement, and it can differ much between functionals and between programs.", "The hull is built from a list of measured and predicted phases of these elements, in the same method. Most of those were relaxed by a learned potential and then loosely by DFT, which in a few left the potential's cell as it was.", "A label such as S1 counts that element's sites, in the structure's order.", "Our list of phases has no other structure of this formula, so none was compared.", "Nearly all the compounds of Fr from which the hull is built are copies of like elements' compounds, so a missing competing phase is likelier than usual.", "Francium and uranium have no stable isotopes, so this crystal is radioactive.", "Its two gaps alone don't show whether spin–orbit coupling has inverted the bands.", "With spin–orbit coupling a gap in r²SCAN+rVV10 is usually too narrow, unless the bands are inverted, so it needn't be nearer the real one than the gap without."], "caution": "Some of these results are doubtful; see the notes after them.", "values": {"formation_energy_eV_per_atom": -1.486, "energy_above_hull_meV_per_atom": 0, "band_gap_eV": 0.75, "gap_is_direct": true, "least_direct_gap_eV": 0.75, "density_g_per_cm3": 5.68, "volume_Å3_per_atom": 33.91, "magnetic_order": "none", "formation_energy_with_spin_orbit_eV_per_atom": -1.507, "band_gap_with_spin_orbit_eV": 0.4, "least_direct_gap_with_spin_orbit_eV": 0.4, "dimensions_of_bonding": 3, "is_polar": false, "nearest_neighbours_Å": {"U–S": 2.45, "Fr–S": 3.65}, "neighbours": {"Fr": "9 S (1 at 3.65, 4 at 3.69 and 4 at 3.71 Å)", "U": "6 S (2 at 2.45 and 4 at 2.61 Å) [US₆ octahedron]", "S1": "2 U at 2.61 Å (180° apart) and 4 Fr at 3.71 Å", "S2": "1 U at 2.45 Å and 5 Fr (1 at 3.65 and 4 at 3.69 Å)"}, "lowest_mixture_of_other_formulas": [{"formula": "Fr4U3S10", "space_group": "I4/mmm", "share_of_atoms": 0.809, "formation_energy_eV_per_atom": -1.554, "structure_is_by_analogy": true}, {"formula": "Fr2S2", "space_group": "P6_3/mmc", "share_of_atoms": 0.191, "formation_energy_eV_per_atom": -1.078, "structure_is_by_analogy": true}], "energy_above_that_mixture_meV_per_atom": -23}, "structure": {"cell": {"a": 5.212, "c": 17.478}, "sites": [["Fr", "4e", 0, 0, 0.3487], ["U", "2a", 0, 0, 0], ["S", "4c", 0, 0.5, 0], ["S", "4e", 0, 0, 0.14]], "relaxed_in": "r²SCAN+rVV10", "before_relaxation": {"source": "a guess, made by putting other elements into another crystal's structure, with its cell estimated from like compounds, by learned potentials and a fit to DFT's volumes", "space_group": "I4/mmm", "cell": {"a": 5.305, "c": 17.752}, "sites": [["Fr", "4e", 0, 0, 0.3539], ["U", "2a", 0, 0, 0], ["S", "4c", 0, 0.5, 0], ["S", "4e", 0, 0, 0.1402]]}}, "notes_on_the_results": {"notes": ["Through its 6 S, U shares corners with 4 U (U–S–U 180°). That count leaves out Fr.", "The formation energy is relative to bcc Fr (a calculated form, as the solid has never been made), α-U and orthorhombic S₈.", "The relaxed crystal is itself among the listed phases, one built by analogy with a form of Cs₂US₄.", "No moments survive from a start with parallel spins.", "The band gap is direct, at the zone-boundary point k = (0.5, 0.5, 0). Here k is in the reciprocal axes of the conventional cell.", "At its size, the gap in r²SCAN+rVV10 is typically 20 to 40% too narrow, by our tests, and can be under half the real one."]}, "run_times": {"relaxation_and_ground_state": ["r²SCAN+rVV10 single point, 4 runs (7 atoms): from 33 s (75 k-points) to 55 s (36 k-points, spin-polarised) on 4 vCPUs (Intel Xeon), summing to 3.0 min.", "r²SCAN+rVV10 relaxation (7 atoms, 72 k-points, 8 steps): 4.0 min on 4 vCPUs (Intel Xeon).", "r²SCAN+rVV10 single point with band energies, 2 runs (7 atoms, 100 k-points): 34 s (bands at 4 k-points) and 43 s (bands at 62 k-points) on 4 vCPUs (Intel Xeon).", "r²SCAN+rVV10+SOC single point with band energies, 2 runs (7 atoms, 75 k-points): 53 s (bands at 9 k-points) and 2.2 min (with a search for the band edges over many further k-points) on 16 vCPUs (Intel Xeon).", "Together these used 83 vCPU-minutes."]}}